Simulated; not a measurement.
{"formula": "Li5GaS4", "space_group": "P2_1/m", "property": "lattice thermal conductivity", "of": {"temperature_K": 300}, "method": {"name": "the phonons' Boltzmann equation with three-phonon, four-phonon and isotope scattering, and wave-like tunnelling between branches, on forces from r²SCAN", "program": "The DFT code, phono3py 4.13 and FourPhonon 1.3, with our own scripts for the force constants", "known_error": "In our tests near 300 K, some in PBEsol, crystals that were too anharmonic for this method or had imaginary modes came out at 0.3 to 4 times the measured value."}, "notes": ["The crystal is taken as perfectly ordered, and any mixing of its elements on one kind of site, as in a solid solution, would usually lower the conductivity, and greatly if their masses differ widely.", "An element's sites are numbered in the order in which the structure lists them.", "Wavevectors q are in the reciprocal axes of the conventional cell.", "The remaining notes are on the crystal's structure and ground state.", "The gap in r²SCAN is typically 20 to 30% too narrow, by our tests."], "caution": "Some of these results are doubtful; see the notes after them.", "values": {"conductivity_W_per_m_K": null}, "structure": {"cell": {"a": 6.246, "b": 7.815, "c": 6.871, "beta": 90.67}, "sites": [["Li", "2a", 0, 0, 0], ["Li", "2e", 0.0085, 0.25, 0.4606], ["Li", "2e", 0.3448, 0.25, 0.8335], ["Li", "4f", 0.3549, 0.5134, 0.3337], ["Ga", "2e", 0.6287, 0.25, 0.1718], ["S", "2e", 0.2613, 0.25, 0.1733], ["S", "2e", 0.7527, 0.25, 0.8632], ["S", "4f", 0.2432, 0.5137, 0.669]], "relaxed_in": "r²SCAN", "starting_structure": "a calculated one from the Open Quantum Materials Database"}, "ground_state": {"method": "r²SCAN", "program": "dft", "energy_above_hull_meV_per_atom": 15, "magnetic_order": "none"}, "notes_on_the_results": {"notes": ["The conductivity isn't settled, since at 300 K the calculated widths of its phonons are on average 9.8% of their frequencies, and we trust this perturbation theory only up to 8%. Without four-phonon scattering, whose calculated rates are unsure once they are so high, the mean width would be 4.8%. The fitted force constants give no imaginary phonon.", "The solution itself came to 1.22 W/(m K), as a mean over directions. That and the figures below may be far off, and count as no values. In our tests, crystals that were too anharmonic mostly came out at 0.4 to 0.9 times their measured conductivities, but CuI at 4 times. The force constants were fitted to the forces in 70 randomly displaced supercells, with Born charges found by perturbation theory with r²SCAN.", "By direction, the solution came to 1.26 W/(m K) along a, 1.24 along b and 1.18 along c.", "The heat capacity is 2.15 MJ/(m³ K). In displacements as large as classical thermal motion's, the cubic forces are 23% of the harmonic ones. The strongest bonds set that figure, which says little of a loosely held atom. Over all the modes, most of which carry little heat, the phonons' widths are on average 9.8% of their frequencies, and would be 4.8% without four-phonon scattering. Four-phonon collisions make 22% of the scattering of those that carry the heat.", "Half of the heat is carried by phonons below 47 cm⁻¹, and nine tenths below 148, in a spectrum that reaches 473. Half is carried by free paths of over 10 nm, in modes that hold 0.46% of the heat capacity. Half is carried by phonons that are faster than 3.3 km/s, and half by those that live longer than 3.1 ps. These medians follow whichever modes still carry the heat, so more scattering can raise them.", "By frequency, in steps of 50 cm⁻¹ from zero, the shares of the heat are 54, 32, 4, 2, 2 and 1%, with 5% above 300. By branch, counted from the lowest at each wavevector, the first 6 carry 19, 35, 27, 3, 2 and 1%, and the other 54 together 13%.", "These are the 8 modes with the largest shares of the heat on this mesh of 343 wavevectors, each with its number of equivalent wavevectors, its frequency, speed and lifetime, and their joint share: branch 2 at q = (1/7, 1/7, 0), ×4, 34 cm⁻¹, 3.4 km/s, 13 ps, 4.6%; branch 3 at q = (0, 0, 1/7), ×2, 38 cm⁻¹, 5.4 km/s, 8.9 ps, 4.3%; branch 3 at q = (1/7, 0, 0), ×2, 40 cm⁻¹, 5.0 km/s, 7.8 ps, 3.7%; branch 2 at q = (0, 1/7, 0), ×2, 21 cm⁻¹, 3.5 km/s, 21 ps, 3.5%; branch 3 at q = (0, 1/7, 0), ×2, 33 cm⁻¹, 5.2 km/s, 8.7 ps, 3.2%; branch 3 at q = (0, 1/7, 1/7), ×4, 48 cm⁻¹, 4.8 km/s, 5.0 ps, 3.1%; branch 2 at q = (0, 1/7, 1/7), ×4, 32 cm⁻¹, 3.8 km/s, 6.7 ps, 2.6%; branch 2 at q = (1/7, 1/7, 1/7), ×4, 41 cm⁻¹, 3.3 km/s, 8.4 ps, 2.3%. The modes nearest Γ also stand for the longer waves that the mesh misses, so their shares, and those of the lowest frequencies, depend on the mesh. The four-phonon rates are sampled at random, so the lifetime and share of a mode that is scattered mostly that way can be far off.", "It would be 24% higher without four-phonon scattering, 1% higher with one isotope of each element, and the same by relaxation times, which treat every collision as resisting the flow. Tunnelling between modes gives 34% of it, or 0.42 W/(m K), which is left out of the shares of the heat above. Our own correction for the longest sound waves, which phono3py's mesh samples poorly, gives 12% of the conductivity. In grains of 100 nm, whose walls scatter every phonon, it is 1.09 W/(m K), or 89% as much. That includes 0.42 W/(m K) of tunnelling, which was calculated again with the walls' scattering added to the modes' widths. Of the heat in those grains, tunnelling aside, half is carried below 52 cm⁻¹ and nine tenths below 182, and the lowest three branches carry 77%. With tunnelling, the conductivity within such a grain is 1.11 W/(m K) along a, 1.11 along b and 1.06 along c. Tunnelling isn't calculated again for the mean values without four-phonon scattering and with one isotope of each element, but is held at 0.42 W/(m K).", "By the fitted force constants, the lowest optical mode at Γ is 81 cm⁻¹, moving the atoms mostly along b, with 52% of its kinetic energy on S (39% on S3 and 10% on S1), 36% on Ga and 12% on Li; and the lowest mode of the waves that double the cell, at q = (0, 0, 1/2), is 42 cm⁻¹, moving the atoms mostly along b, with 55% of its kinetic energy on S (31% on S3 and 12% on S2), 28% on Ga and 17% on Li. A mode can be low because its atoms are heavy, so these shares needn't show which atom is held most loosely.", "At 300 K its phonons are strongly damped. Heat then also shifts their frequencies, which is left out, and can change the value by a third or more.", "A separate calculation of its harmonic spectrum, by frozen waves, found no imaginary mode at its own wavevectors."]}, "run_times": {"this_property": ["Drawing of randomly displaced supercells: 2 s on 4 vCPUs (AMD EPYC).", "r²SCAN single point, 74 runs: from 7 s (60 atoms, 2×2×2 k-mesh) to 21 s (100 atoms, 12 k-points) on 16 vCPUs (AMD EPYC), summing to 14 min.", "r²SCAN DFPT permittivity and Born charges with their ground state (20 atoms, 36 k-points, further k-points of its own for the field's response): 56 s on 16 vCPUs (Intel Xeon).", "phono3py and FourPhonon, phonon Boltzmann transport with three-phonon scattering and randomly sampled four-phonon processes, after a fit of force constants to given forces (20 atoms, 343 three-phonon q-points): 5.4 min on 16 vCPUs (AMD EPYC).", "Together these used 5.4 vCPU-hours."]}}